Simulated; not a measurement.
{"formula": "FeIrO4", "space_group": "I4_1md", "property": "magnetic moments under pressure", "method": {"name": "r²SCAN+U (U = 2.5 eV on Fe), from cells of slightly less and more volume with the shape and atoms relaxed, at 0 K", "program": "dft", "known_error": "In our tests of r²SCAN on three strongly magnetic metals, the net moment's fall with pressure was within 12% of the measured one in two of them, but three times too small in YFe₂, and in 29 crystals whose d ln m/d ln V was 1 or more, another meta-GGA found no magnetic order in half, and typically differed by a factor of two in the rest."}, "notes": ["The values leave out spin–orbit coupling.", "The remaining notes are on the crystal's structure and ground state.", "The magnetic orders were compared without spin–orbit coupling, which is strong on Ir, and can change which is lowest.", "r²SCAN+U can choose the wrong magnetic order, or give one to a crystal that really has none."], "caution": "The crystal's structure or ground state is in some doubt; see the notes after the results.", "structure": {"cell": {"a": 6.394, "c": 6.204}, "sites": [["Fe", "4a", 0, 0, 0], ["Ir", "4a", 0, 0, 0.4851], ["O", "8b", 0, 0.1957, 0.2443], ["O", "8b", 0, 0.1983, 0.7328]], "relaxed_in": "r²SCAN+U (U = 2.5 eV on Fe)", "starting_structure": "a calculated one, made by putting other elements into a structure from the Materials Project or the Crystallography Open Database and relaxing it with the learned potential PET-OMat"}, "values": {"log_moment_slope_with_log_volume": 0.59, "hydrostatic_bulk_modulus_GPa": 227}, "ground_state": {"method": "r²SCAN+U", "program": "dft", "energy_above_hull_meV_per_atom": 8, "magnetic_order": "antiferromagnetic"}, "notes_on_the_results": {"notes": ["With 2% less and more volume (steps of 0.02 in ln V), and the shape and atoms relaxed, in the same magnetic order, the pressure changes by +4.73 and −4.35 GPa, which is a bulk modulus of 227 GPa. Each 1% of volume changes a by 0.38% and c by 0.24%.", "The integral of the spin density's size, which is 0.90 μB per atom, changes by −1.25% when squeezed and by +1.12% when stretched, so d ln m/d ln V is 0.59.", "The remaining notes are on the crystal's structure and ground state.", "The crystal comes out as a metal with its U, which suits insulators: a U favours moments, and an order of charges or orbitals that would open a gap can be missed.", "Spin–orbit coupling takes the ground state's density of states at the Fermi level from 0.16 to 0.31 per eV per atom."]}, "run_times": {"this_property": ["r²SCAN+U relaxation in a fixed cell, 5 runs (12 atoms, 9×9×9 k-mesh, spin-polarised): from 28 s (1 step) to 65 s (5 steps) on 16 vCPUs (AMD EPYC), summing to 3.5 min."]}}